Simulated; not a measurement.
{"formula": "SrNb2O6", "space_group": "P2_1/c", "property": "doping limits", "method": {"name": "r²SCAN supercells of the charged native defects, at one k-point, corrected for their size, and set against HSE06's band edges", "program": "VASP 6.6.1, with our DFT code for the band edges and the permittivity, and pydefect 0.10.1 for the correction", "known_error": "Where two crystals' limits differed by 0.75 eV or more, the one with the lower value had reached the higher measured carrier density in 26 of 26 p-type pairs, mostly against three oxides, and 36 of 47 n-type ones, and in wide gaps the limits can be too hopeful by 0.7 eV or more."}, "notes": ["The limits are from vacancies of Sr, Nb and O; interstitial Sr, Nb and O; the antisites O on Sr, O on Nb, Sr on O, Nb on O, Nb on Sr and Sr on Nb. Of the sites of O, only three were calculated. Net charges are in brackets, with any spin. With its electrons paired, each is taken at its usual charges, or, if it has none, at growing charges of both signs, up to one that is too great for it, and beyond 4 only as far as its ions' full charges lead. Unpaired electrons are tried where one of those states has a level for them. A listed state needn't be the defect's stable one anywhere in the gap, and at a high charge may include carriers that the host traps beside it. The supercell has 72 atoms, and its images lie 9.5 Å apart. There, at one mean-value k-point, away from Γ, VASP relaxed 102 defect structures with PBEsol, and then, with r²SCAN, each defect's best at each charge that it held. A relaxation stops, often at its first step in the second functional, once it is predicted to gain under 4 meV more in the first or 8 meV in the second, and that gain is counted. One that runs out of steps may have up to 50 meV left. The size correction (after Kumagai and Oba) uses a static permittivity of 16 to 51 by axis.", "A limit is the Fermi level at which the first of these native defects costs nothing, and says nothing of whether a dopant dissolves or is shallow.", "Aligned by the mean electrostatic potential, HSE06's valence-band top lies 0.72 eV below r²SCAN's, and its conduction-band bottom 0.30 eV above r²SCAN's, whose gap is 3.51 eV with the supercell's settings. HSE06 can make a gap this wide too narrow, and both limits too hopeful. In our tests the limits were up to 0.7 eV too hopeful in main-group oxides and nitrides, and the gaps fell shortest in salts, while those of titanates and a tantalate were about right. The chemical potentials are bounded by the crystal's competing phases, calculated in our DFT code with r²SCAN at 0 K, and by O₂ at 1000 K and 1 bar, with free energies from CODATA and the NIST-JANAF tables. Any lower form of its own formula is ignored.", "The remaining notes are on the crystal's structure and ground state.", "In a wide-gap oxide of Ti, V, Nb, Ta, Mo or W, the gap in r²SCAN is typically 0 to 15% below the measured edge of absorption, by our tests."], "structure": {"cell": {"a": 7.717, "b": 5.601, "c": 11.046, "beta": 90.32}, "sites": [["Sr", "4e", 0.2499, 0.0352, 0.0391], ["Nb", "4e", 0.0122, 0.5258, 0.144], ["Nb", "4e", 0.4765, 0.0336, 0.3573], ["O", "4e", 0.0336, 0.7187, 0.9743], ["O", "4e", 0.0483, 0.6373, 0.712], ["O", "4e", 0.2486, 0.1408, 0.3711], ["O", "4e", 0.2508, 0.0328, 0.6462], ["O", "4e", 0.4491, 0.6421, 0.7129], ["O", "4e", 0.4668, 0.7195, 0.9743]], "relaxed_in": "r²SCAN", "starting_structure": "a measured one from the Crystallography Open Database"}, "values": {"host_band_gap_eV": 4.53, "n_type_limit_below_conduction_band_eV": -0.37, "growth_for_these_limits": "the best for each doping", "are_only_lower_bounds": true}, "ground_state": {"method": "r²SCAN", "program": "our DFT code", "energy_above_hull_meV_per_atom": 0, "magnetic_order": "none"}, "notes_on_the_results": {"notes": ["p-type limit: 1.68 eV, counted from the valence-band top into the gap. With the Fermi level there, interstitial Nb (5+) costs nothing. This is in the growth that favours p-type doping most, with chemical potentials, counted from the elements at 0 K, of −5.94 eV for Sr, −7.82 eV for Nb and −1.10 eV for O, in equilibrium with O₂ gas at 1000 K and 1 bar and solid Sr₂Nb₂O₇ from the Materials Project.", "In that growth, with the Fermi level at the valence-band top, the formation energies, in the order in which the donors would pin it, are −8.41 eV for interstitial Nb (5+), −3.24 eV for the O vacancy (2+), −10.77 eV for Nb on O (7+), −3.04 eV for interstitial Sr (2+), −5.80 eV for Sr on O (4+), −11.43 eV for Nb on O (8+, spin 1/2), −8.01 eV for Nb on O (6+, spin 1/2), −3.78 eV for Nb on Sr (3+), −4.45 eV for interstitial Nb (4+, spin 1/2), −4.43 eV for Nb on O (5+), −1.91 eV for Sr on O (3+, spin 1/2), −0.99 eV for Nb on O (4+, spin 1/2), −0.48 eV for Nb on Sr (2+, spin 1/2), 2.28 eV for O on Nb (4+, spin 1/2), 2.45 eV for Nb on O (3+), 1.78 eV for Sr on O (2+), 3.29 eV for O on Nb (3+, spin 1), 3.55 eV for O on Sr (2+), 4.40 eV for O on Nb (2+, spin 1/2), 5.90 eV for Nb on O (2+, spin 1/2), 4.12 eV for O on Sr (+, spin 1/2), 9.49 eV for Nb on O (+) and 9.78 eV for O on Nb (+). Interstitial Nb (5+) has 6 O at 2.01 to 2.20 Å.", "n-type limit: −0.37 eV, counted from the conduction-band bottom into the gap, and so inside the band. Only with the Fermi level there would the Nb vacancy (5−) and Sr on Nb (3−) cost nothing. In a gap this wide, the error in that edge leaves it open whether n-type doping is hindered. This is in the growth that favours n-type doping most, with chemical potentials, counted from the elements at 0 K, of −3.21 eV for Sr, −0.66 eV for Nb and −3.94 eV for O, in equilibrium with solid SrNb₈O₁₄ from the Materials Project.", "In that growth, with the Fermi level at the conduction-band bottom, the formation energies, in the order in which the acceptors would pin it, are 1.85 eV for the Nb vacancy (5−), 1.11 eV for Sr on Nb (3−), 1.02 eV for the Sr vacancy (2−), 1.20 eV for interstitial O (2−), 3.44 eV for O on Sr (4−), 4.51 eV for the Nb vacancy (4−, spin 1/2), 6.47 eV for O on Nb (5−), 5.63 eV for O on Sr (3−, spin 1/2), 8.14 eV for O on Nb (4−, spin 1/2), 4.37 eV for Sr on Nb (2−, spin 1/2), 6.14 eV for O on Sr (2−), 10.41 eV for O on Nb (3−), 3.69 eV for interstitial O (−, spin 1/2), 4.43 eV for Nb on O (−), 5.31 eV for the Sr vacancy (−, spin 1/2), 12.27 eV for O on Nb (2−, spin 1/2), 8.85 eV for O on Sr (−, spin 1/2) and 15.23 eV for O on Nb (−). Around the Nb vacancy (5−), its 6 nearest O (at first 1.87 to 2.17 Å away) move by 0.1 to 0.4 Å outwards.", "O on Sr (4+) and O on Sr (3+) are left out, since each doesn't hold that charge here, and takes electrons from the valence band or from distant atoms. O on Nb (7−), O on Nb (6−), Sr on O (2−), Sr on O (−), Nb on O (3−) and Nb on O (2−) are left out, since each doesn't hold that charge here, and gives electrons to the conduction band or to distant atoms. Whether a defect holds a charge was tested only in PBEsol or r²SCAN, so a state that is left out might be held with the Fermi level between r²SCAN's band edge and HSE06's. The n-type limit lies beyond r²SCAN's own band edge, so such a state could pin the Fermi level sooner. A hole or an electron in a wide orbital that is made of a band's own states is taken to move with that band's edge from r²SCAN to HSE06. The formation energies above include that change, which is 0.30 eV for interstitial Nb (4+, spin 1/2), 1.43 eV for O on Nb (+) and 0.72 eV for the Sr vacancy (−, spin 1/2).", "A self-trapped electron in the perfect crystal, which isn't counted here, costs nothing with the Fermi level perhaps 0.20 eV below the conduction-band bottom, so by this method it pins the Fermi level there first."]}, "run_times": {"this_property": ["Our DFT code, r²SCAN single point, 2 runs (36 atoms): 22 s (24 k-points) and 54 s (90 k-points) on 4 vCPUs (Intel Xeon 6975P-C).", "Our DFT code, HSE06 single point (36 atoms, 18 k-points): 1.7 min on 16 vCPUs (AMD EPYC 9R45).", "Our DFT code, r²SCAN single point with band energies (36 atoms, 48 k-points, bands at 4 k-points): 35 s on 4 vCPUs (Intel Xeon 6975P-C).", "Our DFT code, r²SCAN DFPT Γ-point phonons, permittivity and Born charges with their ground state (36 atoms, 24 k-points, further k-points of its own for the field's response): 7 s on one H100 GPU.", "pydefect, finite-size charge corrections, 144 runs: 1 to 3 s each on 4 vCPUs, summing to 5.4 min.", "Its runs, timed or not, include those on the perfect crystal, and any on an element, but not those behind its hull of competing phases."]}}